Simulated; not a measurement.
{"formula": "Sr3Pt8Ga", "space_group": "R3m", "property": "electric field gradients and quadrupole couplings", "method": {"name": "r²SCAN", "program": "dft", "known_error": "These runs use's own PAW data, which differ from the ground state's."}, "notes": ["The gradients are for atoms at rest. Vzz is the tensor's principal value of largest size. A coupling is the size of eQVzz/h, for the isotope's tabulated quadrupole moment Q (Stone, IAEA, INDC(NDS)-0833, 2021). A site's number counts its element's sites in the structure's order.", "Spin–orbit coupling is left out, which can move the gradients at and beside Pt. In our tests it moved some heavy elements' by next to nothing, and Bi's in Bi₂Se₃ by over half."], "caution": "Some of these results are doubtful; see the notes after them.", "structure": {"cell": {"a": 5.503, "c": 26.682}, "sites": [["Sr", "3a", 0, 0, 0], ["Sr", "3a", 0, 0, 0.1298], ["Sr", "3a", 0, 0, 0.5154], ["Pt", "3a", 0, 0, 0.3152], ["Pt", "3a", 0, 0, 0.8169], ["Pt", "9b", 0.1664, 0.8336, 0.9006], ["Pt", "9b", 0.1664, 0.8336, 0.3995], ["Ga", "3a", 0, 0, 0.6533]], "relaxed_in": "r²SCAN", "starting_structure": "a calculated one from the Alexandria database"}, "values": {"sites": {"Sr1": {"Vzz_1e21_V_per_m2": 1.46, "asymmetry": 0.0, "isotope": "87Sr", "quadrupole_coupling_size_MHz": 10.8, "highest_NQR_line_MHz": 1.8}, "Sr2": {"Vzz_1e21_V_per_m2": -0.36, "asymmetry": 0.0, "isotope": "87Sr", "quadrupole_coupling_size_MHz": 2.64, "highest_NQR_line_MHz": 0.44}, "Sr3": {"Vzz_1e21_V_per_m2": 2.45, "asymmetry": 0.0, "isotope": "87Sr", "quadrupole_coupling_size_MHz": 18.1, "highest_NQR_line_MHz": 3.02}, "Pt1": {"Vzz_1e21_V_per_m2": -22.2, "asymmetry": 0.0, "Vzz_axis": "along c"}, "Pt2": {"Vzz_1e21_V_per_m2": -31.5, "asymmetry": 0.0, "Vzz_axis": "along c"}, "Pt3": {"Vzz_1e21_V_per_m2": -28.5, "asymmetry": 0.19, "Vzz_axis": "at 34° to its shortest bond (to Pt)"}, "Pt4": {"Vzz_1e21_V_per_m2": -26.6, "asymmetry": 0.18, "Vzz_axis": "at 73° to its shortest bond (to Ga)"}, "Ga": {"Vzz_1e21_V_per_m2": -6.22, "asymmetry": 0.0, "isotope": "69Ga", "quadrupole_coupling_size_MHz": 25.7, "highest_NQR_line_MHz": 12.9}}}, "ground_state": {"method": "r²SCAN", "program": "dft", "energy_above_hull_meV_per_atom": 70, "magnetic_order": "none"}, "notes_on_the_results": {"notes": ["By Löwdin's projections in the DFT code, Pt2's d orbitals hold 9.03 electrons, and dxy + dx²−y² − (dxz + dyz)/2 − dz² is +0.16, with z along the axis of Vzz; Pt3's d orbitals hold 9.02 electrons, and dxy + dx²−y² − (dxz + dyz)/2 − dz² is +0.19, with z along the axis of Vzz; Pt4's d orbitals hold 9.02 electrons, and dxy + dx²−y² − (dxz + dyz)/2 − dz² is +0.15, with z along the axis of Vzz. These counts move charge from anions to cations, so they compare only between sites with like neighbours, and to about 0.03 electron. A positive imbalance makes Vzz more positive, but uneven p orbitals, which aren't counted, often outweigh it.", "The gradient at Pt1, Pt2, Pt3 and Pt4 is what is left of large parts that cancel.", "At Sr1, Sr2, Sr3 and Ga, a coarser mesh of k-points may change the gradient by up to a quarter, or by 0.04 × 10²¹ V/m² where it is small.", "We haven't compared a gradient at Pt1, Pt2, Pt3 and Pt4 with measurement, so the known error doesn't cover it."]}, "run_times": {"this_property": ["r²SCAN single point with electric field gradients (12 atoms, 864 k-points): 2.0 min on 4 vCPUs (Intel Xeon).", "r²SCAN single point with electric field gradients on a coarser k-mesh as a check (12 atoms, 500 k-points): 77 s on 4 vCPUs (Intel Xeon).", "r²SCAN single point (12 atoms, 500 k-points): 1.8 min on 4 vCPUs (Intel Xeon).", "Together these used 20 vCPU-minutes."]}}